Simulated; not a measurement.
{"formula": "RbTlHg2Se4", "space_group": "I222", "property": "orbital make-up of the electronic states", "method": {"name": "r²SCAN+rVV10, with Löwdin's projections of the states", "program": "our DFT code", "known_error": "In our tests on 61 crystals, our DFT code and VASP agreed within 0.05 eV on a centre and 1 point on a share nine times in ten, but another choice of orbitals often changes a share by 10 to 60% of itself, and typically moves a centre by 0.1 eV, or by 0.3 for an early metal's d and 0.7 for a metal's p."}, "notes": ["Our DFT code projects the states on free atoms' orbitals, made orthogonal by Löwdin's method, and our own script averages over energy, so counts and shares are approximate.", "A shell's centre is the mean energy of the middle 80% of its filled states, over all its element's atoms, and its marks are the means around their 10% and 90% points. Its count includes its share of the bonds, so a formally empty shell has one too.", "Energies are from the valence-band top, and states are counted down to −17 eV. A shell may have gaps between its marks, so its centre is a mean and needn't be a level. Weight in a distant band can pull a mark far out, and the centre too.", "The shares of the highest filled and the lowest empty state are means over any states that are degenerate with them. Those within 0.3 eV can differ, since a flatter band nearby can outweigh that state.", "The rest of the states lies in shells that aren't named, such as most elements' outer s, or in no orbital, as between the atoms. At the lowest empty state it is so large that the named shells are a poor description. Most metals' empty p shells aren't projected on, so their neighbours' counts and shares take in part of that weight.", "These states are calculated without spin–orbit coupling, which would split Hg 5d, Rb 4p, Se 4p and Tl 6p.", "The remaining notes are on the crystal's structure and ground state.", "The gap in r²SCAN+rVV10 is typically 20 to 30% too narrow, by our tests."], "values": {"filled_shells": {"Rb 4p": {"electrons_per_atom": 6.0, "centre_eV": -9.69, "lower_mark_eV": -9.7, "upper_mark_eV": -9.6}, "Tl 6s": {"electrons_per_atom": 1.2, "centre_eV": -5.82, "lower_mark_eV": -11.1, "upper_mark_eV": -4.6}, "Tl 6p": {"electrons_per_atom": 1.6, "centre_eV": null, "lower_mark_eV": null, "upper_mark_eV": -0.9}, "Hg 5d": {"electrons_per_atom": 9.9, "centre_eV": -6.36, "lower_mark_eV": -6.8, "upper_mark_eV": -5.7}, "Se 4p": {"electrons_per_atom": 4.8, "centre_eV": -1.39, "lower_mark_eV": -4.8, "upper_mark_eV": -0.2}}, "shares_within_0.3_eV_of_the_valence_band_top_percent": {"Se 4p": 94, "Hg 5d": 2, "Tl 6p": 1, "the rest": 3}, "shares_within_0.3_eV_of_the_conduction_band_bottom_percent": {"Se 4p": 46, "Tl 6s": 11, "Hg 5d": 4, "the rest": 39}, "shares_of_the_highest_filled_state_percent": {"Se 4p": 94, "Hg 5d": 3, "Tl 6p": 1, "the rest": 3}, "shares_of_the_lowest_empty_state_percent": {"Se 4p": 43, "Tl 6s": 9, "Hg 5d": 5, "the rest": 44}}, "structure": {"cell": {"a": 6.996, "b": 8.231, "c": 8.766}, "sites": [["Rb", "2a", 0, 0, 0], ["Tl", "2c", 0, 0, 0.5], ["Hg", "4j", 0, 0.5, 0.1822], ["Se", "8k", 0.2231, 0.187, 0.3247]], "relaxed_in": "r²SCAN+rVV10", "starting_structure": "a calculated one from the Alexandria database"}, "ground_state": {"method": "r²SCAN+rVV10", "program": "our DFT code", "energy_above_hull_meV_per_atom": 10, "magnetic_order": "none"}, "notes_on_the_results": {"notes": ["Part of Tl 6p lies far down, among the s bands, which pull its lower mark down to −12.5 eV, and can pull its centre too, which comes out at −4.60 eV, so neither is given as a value.", "The highest energy at which Rb 4p holds most of the states is −9.60 eV, and the next band begins 2.45 eV above that."]}, "run_times": {"this_property": ["Our DFT code, r²SCAN+rVV10 single point with density of states (8 atoms, 5×5×5 k-mesh, 11×11×11 k-mesh for the density of states): 60 s on 16 vCPUs (Intel Xeon)."]}}